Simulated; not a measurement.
{"formula": "GaAlP2", "space_group": "I-42d", "property": "piezoelectric response", "method": {"name": "r²SCAN, from the Berry phases and stresses of strained cells, the Born charges and the vibrations at Γ, at 0 K", "program": "dft", "known_error": "In our tests of r²SCAN on three crystals like wurtzite, d₃₃ was 2 to 20% from the measured one, and a soft crystal's coefficients, or those whose electrons' and atoms' parts largely cancel, can be much further off."}, "notes": ["The coefficients are the independent ones of one domain, in Voigt's notation, with x along a and y in the plane of a and b. e is for a held strain, and d for a free crystal.", "The remaining notes are on the crystal's structure and ground state.", "The gap in r²SCAN is typically 20 to 30% too narrow, by our tests."], "caution": "Some of these results are doubtful; see the notes after them.", "values": {"largest_longitudinal_e_C_per_m2": 0.08, "largest_longitudinal_d_pC_per_N": 0.5, "largest_shear_d_pC_per_N": 0.9, "size_of_hydrostatic_d_pC_per_N": 0.0, "largest_longitudinal_g_mV_m_per_N": 5.9, "largest_thickness_coupling_k2_percent": 0.0, "largest_shear_thickness_coupling_k2_percent": 0.1, "largest_clamped_film_e31f_C_per_m2": 0.07, "largest_harvesting_figure_GPa": 0.0, "e_C_per_m2": {"e14": -0.07, "e36": -0.07}, "d_pC_per_N": {"d14": -0.9, "d36": -0.9}, "elastic_constants_GPa": {"C11": 140, "C12": 64.3, "C13": 64.4, "C33": 140, "C44": 69.6, "C66": 69.3}}, "structure": {"cell": {"a": 5.465, "c": 10.935}, "sites": [["Ga", "4a", 0, 0, 0], ["Al", "4b", 0, 0, 0.5], ["P", "8d", 0.2496, 0.25, 0.125]], "relaxed_in": "r²SCAN", "starting_structure": "a calculated one from the Alexandria database"}, "ground_state": {"method": "r²SCAN", "program": "dft", "energy_above_hull_meV_per_atom": 4, "magnetic_order": "none"}, "notes_on_the_results": {"notes": ["The longitudinal e is largest in size along (x, y, z) = (0.58, 0.58, 0.58), at −0.08 C/m². Of that, −0.84 comes from the electrons with the atoms held, and +0.76 from the atoms' shifts.", "A plate's most nearly longitudinal thickness vibration has a coupling k² of under 0.1%, however the plate is cut. A shear thickness vibration's k² is up to 0.1%, with the normal along (x, y, z) = (0.71, 0.00, 0.71). Its motion is along (x, y, z) = (0.00, 1.00, 0.00), with an e of 0.07 C/m² in size and a stiffness at zero field of 69.5 GPa. The static permittivity along that normal is 10.4.", "In a film that its substrate holds in the plane, the transverse coefficient e₃₁,f, which is the charge on its faces for a stretch in the plane, is up to 0.07 C/m² in size, with the film's normal along c. With that normal, e₃₁,f is −0.07 C/m² for a stretch along (x, y, z) = (0.71, 0.71, 0.00), against +0.07 for one across that. Of the −0.07, −0.72 comes from the electrons with the atoms held, and +0.65 from the atoms' shifts, to which the vibration at 369 cm⁻¹ (79% P and 19% Ga, by kinetic energy) gives +0.33. The harvesting figure e₃₁,f²/ε is under 0.1 GPa.", "In size, the largest longitudinal d is 0.5 pC/N, along (x, y, z) = (0.58, 0.58, 0.58). The largest voltage coefficient g of a plate with electrodes on its faces, which is d over the free crystal's permittivity, both along its normal, is 5.9 mV m/N, along (x, y, z) = (0.58, 0.58, 0.58). The largest shear coefficient of any cut is 0.9 pC/N in size, with the field along c, and the shear in the plane normal to the field. The crystal isn't polar, so an equal pressure on all sides gives no polarisation.", "No total e here reaches 0.1 C/m², and two programs' values can differ by 0.02 C/m², so e and the figures that follow from it are rough."]}, "run_times": {"this_property": ["r²SCAN DFPT Γ-point phonons, permittivity and Born charges with their ground state (8 atoms, 5×5×5 k-mesh, 5×5×5 k-mesh for the density and further k-points of its own for the field's response): 27 s on 16 vCPUs (AMD EPYC).", "r²SCAN single point with Berry-phase polarisation, 5 runs (8 atoms, 6×6×6 k-mesh): 10 to 17 s each on 4 vCPUs (AMD EPYC), summing to 68 s.", "Together these used 12 vCPU-minutes."]}}